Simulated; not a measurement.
{"formula": "Tl3Pu3HfS8", "space_group": "R-3m", "property": "effective masses", "method": {"name": "r²SCAN+rVV10 without spin–orbit coupling or phonons, as the bare bands' conductivity masses, averaged over each edge's carriers at 300 K", "program": "The DFT code and BoltzTraP2 26.3.1"}, "notes": ["A carrier's mass is the harmonic mean over directions.", "The distance to the next band is the least at one k-point, among the states within 0.1 eV of the edge.", "The moments are held in their order, which a real crystal may have lost at 300 K. Another order, even of nearly the same energy, can halve or double a heavy mass.", "Values are capped at 50 mₑ. A heavier mass is only rough, and the interpolation's noise can make it far too light.", "In reality an actinide's 5f bands are much changed by spin–orbit coupling and by correlation, which are left out, so the figures for any edge that is made of them are only a rough guide.", "The remaining notes are on the crystal's structure and ground state.", "A partly filled 5f shell has several states in r²SCAN, and a calculation can end in one that is up to 0.1 eV per atom above the lowest, with another gap and another ranking of the magnetic orders.", "r²SCAN puts the filled 5f levels of plutonium too high and the empty ones too low, so the real gap may be much wider than r²SCAN's.", "With spin–orbit coupling a gap in r²SCAN+rVV10 is usually too narrow, so it needn't be nearer the real one than the gap without.", "r²SCAN+rVV10 can choose the wrong magnetic order, or give one to a crystal that really has none."], "caution": "Some of these results are doubtful; see the notes after them.", "structure": {"cell": {"a": 8.015, "c": 22.291}, "sites": [["Tl", "9d", 0.5, 0, 0.5], ["Pu", "9e", 0.5, 0, 0], ["Hf", "3a", 0, 0, 0], ["S", "6c", 0, 0, 0.2657], ["S", "18h", 0.1541, 0.8459, 0.0642]], "relaxed_in": "r²SCAN+rVV10", "starting_structure": "a calculated one from the Alexandria database"}, "values": {"electron_mass_mₑ": 8.4, "electron_masses_by_direction_mₑ": {"in the ab plane": 5.6, "along c": "over 50"}, "electron_density_of_states_mass_mₑ": 14, "effective_density_of_conduction_states_at_300_K_per_cm3": 1.4e+21, "distance_to_the_next_conduction_band_of_its_spin_eV": 0.01, "hole_mass_mₑ": 4.3, "hole_masses_by_direction_mₑ": {"in the ab plane": 2.9, "along c": "over 50"}, "hole_density_of_states_mass_mₑ": 3.9, "effective_density_of_valence_states_at_300_K_per_cm3": 1.9e+20, "distance_to_the_next_valence_band_of_its_spin_eV": 0.0}, "ground_state": {"method": "r²SCAN+rVV10", "program": "dft", "energy_above_hull_meV_per_atom": 27, "magnetic_order": "antiferromagnetic", "kind_of_order_is_decided_in_this_method": false}, "notes_on_the_results": {"notes": ["Electrons: 5.59 mₑ in the ab plane and 700 along c, with a harmonic mean of 8.35. Their density-of-states mass, with all bands and valleys, is 14.3 mₑ. At the edge's own wavevector, the next band of its spin lies 0.08 eV higher. Among the states within 0.1 eV of the edge, that vertical distance falls to about 0.01 eV.", "Holes: 2.85 mₑ in the ab plane and 8400 along c, with a harmonic mean of 4.27. Their density-of-states mass, with all bands and valleys, is 3.89 mₑ. At the edge's own wavevector, the next band of its spin lies 0.05 eV lower. Among the states within 0.1 eV of the edge, that vertical distance falls to zero.", "HSE06 puts a band edge in another valley, so the masses may differ from these.", "The gap of these bands, 0.72 eV, is well under HSE06's, 2.05, so their edges may be other states than the real ones, or have other shapes.", "The magnetic cell is twice as large as the crystal's primitive cell. That folds the bands, so the next band can be the same one, brought from another wavevector.", "The remaining notes are on the crystal's structure and ground state.", "The ground state's moments on plutonium are the spins alone, without the orbital moments that spin–orbit coupling brings. The real moments on plutonium, and their order, may be quite different, or they may vanish.", "The magnetic order is undecided, since the lowest states are too close to rank with confidence.", "The ground state's band edges weren't searched for again with spin–orbit coupling, so its gap with that may be too wide."], "on_the_method": {"known_error": "We have no test on magnets or on bands as narrow as its electrons' and holes', whose masses depend strongly on the functional, and whose real carriers often hop as small polarons."}}, "run_times": {"this_property": ["r²SCAN+rVV10 single point with band energies, 8 runs (30 atoms, 50 k-points, spin-polarised): from 1.7 min (bands at 12 k-points) to 7.2 min (bands at 160 k-points) on 16 vCPUs (Intel Xeon), summing to 36 min.", "BoltzTraP2, band interpolation and Boltzmann transport (30 atoms, 30 bands, 178 irreducible k-points): 5 s on 4 vCPUs (AMD EPYC).", "Together these used 9.7 vCPU-hours."]}}